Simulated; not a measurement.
{"formula": "LiPaSeS2", "space_group": "P2_1/m", "property": "spin–orbit splittings at the band edges", "method": {"name": "r²SCAN with spin–orbit coupling", "program": "dft", "known_error": "In our tests on 11 semiconductors with no atom heavier than tellurium, r²SCAN's split-off energies were typically 5% under the measured ones (in Carrier and Wei, arXiv:cond-mat/0403409), while its gaps are usually too narrow, and its spin splittings have had only one test against measurement (Sakano et al., arXiv:1205.3005)."}, "notes": ["The bands, and so the gap, were made self-consistent with spin–orbit coupling, with no atom moved.", "The crystal has an inversion, which with time reversal keeps every level twofold, so no band's spins are split.", "Coordinates of k are in the reciprocal axes of the conventional cell.", "The remaining notes are on the crystal's structure and ground state.", "Few compounds of Pa have been made, so a missing competing phase is likelier than usual.", "With spin–orbit coupling a gap in r²SCAN is usually too narrow, so it needn't be nearer the real one than the gap without."], "caution": "The crystal's structure or ground state is in some doubt; see the notes after the results.", "values": {"r²SCAN_gap_without_the_coupling_eV": 0.49, "r²SCAN_gap_with_the_coupling_eV": 0.37, "valence_top_at": "Γ", "conduction_bottom_at": "near k = (0, 0.46, 0)", "valence_spin_splitting_meV": 0, "valence_spin_splitting_coefficient_α_eV_Å": 0, "conduction_spin_splitting_meV": 0, "conduction_spin_splitting_coefficient_α_eV_Å": 0}, "structure": {"cell": {"a": 7.577, "b": 3.873, "c": 7.862, "beta": 96.28}, "sites": [["Li", "2e", 0.1508, 0.25, 0.2967], ["Pa", "2e", 0.3719, 0.25, 0.7561], ["Se", "2e", 0.6871, 0.25, 0.5292], ["S", "2e", 0.3971, 0.25, 0.1256], ["S", "2e", 0.8504, 0.25, 0.1673]], "relaxed_in": "r²SCAN", "starting_structure": "a calculated one from the Alexandria database"}, "ground_state": {"method": "r²SCAN", "program": "dft", "energy_above_hull_meV_per_atom": 31, "magnetic_order": "none"}, "notes_on_the_results": {"notes": ["Without the coupling, neither edge is a threefold level that lies clear of the other bands, so no split-off energy is given.", "The remaining notes are on the crystal's structure and ground state.", "In r²SCAN, a gap as narrow as this crystal's is often half the real one, or less."]}, "run_times": {"this_property": ["r²SCAN+SOC single point with band energies (10 atoms, 72 k-points, with a search for the band edges over many further k-points): 30 s on 16 vCPUs (Intel Xeon)."]}}